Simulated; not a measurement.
{"formula": "LiVPO4", "space_group": "Cmcm", "property": "lattice thermal conductivity", "of": {"temperature_K": 300}, "method": {"name": "the phonons' Boltzmann equation with three-phonon, four-phonon and isotope scattering but none by spins, and wave-like tunnelling between branches, on forces from r²SCAN+U", "program": "The DFT code, phono3py 4.13 and FourPhonon 1.3, with our own scripts for the force constants", "known_error": "In our test of r²SCAN near 300 K on 44 crystals that are bonded in three dimensions, it lay typically 13% above single crystals' measured values and 50% above polycrystals', and one in ten was off by a factor of 2. None of those was a metal or a magnet, or held hydrogen."}, "notes": ["The conductivity is a mean over directions, for the perfect lattice as it is at 0 K, whether or not that survives to this temperature.", "The force constants were fitted to the forces in 50 randomly displaced supercells, with Born charges found by perturbation theory with PBEsol+U, on the crystal as relaxed in that, with a U of 2.4 eV on V.", "The strongest bonds set the cubic forces' share, which says little of a loosely held atom.", "The carriers' medians are weighted by the heat that each mode carries, and that of the free path needn't be the product of the other two. These medians follow whichever modes still carry the heat, so more scattering can raise them.", "Branches are counted from the lowest at each wavevector.", "The phonons' mesh has 630 wavevectors, and a listed mode's share of the heat is that of all its equivalent wavevectors together. The modes nearest Γ also stand for the longer waves that the mesh misses, so their shares, and those of the lowest frequencies, depend on the mesh.", "Tunnelling between branches is in the conductivity, and is left out of the shares of the heat and of the medians.", "The crystal is taken as perfectly ordered, and any mixing of its elements on one kind of site, as in a solid solution, would usually lower the conductivity, and greatly if their masses differ widely.", "An element's sites are numbered in the order in which the structure lists them.", "The heat capacity and the diffusivity too are the vibrations' alone.", "Wavevectors q are in the reciprocal axes of the conventional cell. After ≡ comes the shortest equivalent one.", "The remaining notes are on the crystal's structure and ground state.", "In our tests on oxides, the gap in r²SCAN with a U missed measured ones by 0.5 eV on average, and was about as often too wide as too narrow.", "r²SCAN+U can choose the wrong magnetic order, or give one to a crystal that really has none."], "values": {"conductivity_W_per_m_K": 15, "conductivity_by_axis_W_per_m_K": {"a": 16, "b": 14, "c": 16}, "isotopically_pure_conductivity_W_per_m_K": 15, "conductivity_in_100_nm_grains_W_per_m_K": 9.7, "conductivity_by_axis_within_one_100_nm_grain_W_per_m_K": {"a": 10, "b": 8.4, "c": 11}, "frequency_below_which_heat_is_carried_in_100_nm_grains_cm-1": {"50%": 125, "90%": 233}, "percent_of_heat_by_the_lowest_three_branches_in_100_nm_grains": 68, "lattice_thermal_diffusivity_mm2_per_s": 5.6, "isochoric_heat_capacity_MJ_per_m3_K": 2.73, "heat_carriers": {"median_free_path_nm": 41, "median_speed_km_per_s": 3.9, "median_lifetime_ps": 9.6, "percent_of_heat_capacity_that_carries_half_the_heat": 1.6}, "frequency_below_which_heat_is_carried_cm-1": {"50%": 100, "90%": 199}, "percent_of_heat_by_frequency_cm-1": {"0 to 50": 16, "50 to 100": 34, "100 to 150": 27, "150 to 200": 13, "200 to 250": 4, "250 to 300": 2, "over 300": 3}, "percent_of_heat_by_branch": {"1": 30, "2": 25, "3": 22, "4": 6, "5": 3, "6": 2, "7 to 42": 11}, "modes_that_carry_the_most_heat": [{"branch": 3, "at": "q = (0, 1/5, 0)", "equivalent_wavevectors": 2, "frequency_cm-1": 65, "speed_km_per_s": 7.9, "lifetime_ps": 30, "percent_of_heat": 2.3}, {"branch": 3, "at": "q = (1/9, 1/5, 0)", "equivalent_wavevectors": 4, "frequency_cm-1": 77, "speed_km_per_s": 7.2, "lifetime_ps": 22, "percent_of_heat": 2.2}, {"branch": 1, "at": "q = (1/9, 0, 0)", "equivalent_wavevectors": 2, "frequency_cm-1": 25, "speed_km_per_s": 3.7, "lifetime_ps": 170, "percent_of_heat": 2.2}, {"branch": 1, "at": "q = (0, 1/5, 0)", "equivalent_wavevectors": 2, "frequency_cm-1": 30, "speed_km_per_s": 3.8, "lifetime_ps": 120, "percent_of_heat": 2.0}, {"branch": 2, "at": "q = (0, 1/5, 1/7)", "equivalent_wavevectors": 4, "frequency_cm-1": 48, "speed_km_per_s": 4.2, "lifetime_ps": 53, "percent_of_heat": 1.9}, {"branch": 3, "at": "q = (1/9, 0, 0)", "equivalent_wavevectors": 2, "frequency_cm-1": 57, "speed_km_per_s": 8.3, "lifetime_ps": 28, "percent_of_heat": 1.9}, {"branch": 1, "at": "q = (0, 0, 1/7)", "equivalent_wavevectors": 2, "frequency_cm-1": 33, "speed_km_per_s": 4.3, "lifetime_ps": 78, "percent_of_heat": 1.8}, {"branch": 3, "at": "q = (1/9, 1/5, 1/7)", "equivalent_wavevectors": 8, "frequency_cm-1": 97, "speed_km_per_s": 7.0, "lifetime_ps": 10, "percent_of_heat": 1.7}], "heat_capacity_weighted_anharmonic_linewidth_percent_of_frequency": 2.0, "cubic_forces_at_classical_thermal_displacements_percent_of_harmonic": 15, "four_phonon_percent_of_heat_carrying_phonons_scattering": 7, "tunnelling_percent_of_conductivity": 3}, "structure": {"cell": {"a": 5.535, "b": 8.382, "c": 6.09}, "sites": [["Li", "4c", 0, 0.336, 0.25], ["V", "4a", 0, 0, 0], ["P", "4c", 0, 0.6469, 0.25], ["O", "8f", 0, 0.2512, 0.5435], ["O", "8g", 0.2231, 0.5317, 0.25]], "relaxed_in": "r²SCAN+U (U = 1 eV on V)", "starting_structure": "a calculated one from the Alexandria database"}, "ground_state": {"method": "r²SCAN+U", "program": "dft", "energy_above_hull_meV_per_atom": 0, "magnetic_order": "antiferromagnetic"}, "notes_on_the_results": {"notes": ["The forces are those of the antiferromagnetic state that was calculated, at 0 K. Its spins then have less symmetry than the crystal, so the fit averages the force constants over their domains, and misses the harmonic forces by 0.4%. Heat that the spins carry is left out, and so is their scattering of phonons. That scattering would lower the lattice's part, above all where the spins are disordered. In our test at 300 K, MnF₂, MnO and MnTe, and NiO and Fe₂O₃ with a U, came out at 0.7 to 1.4 times their measured conductivities, but Cr₂O₃ at 3.4 times.", "The conductivity would be 8% higher without four-phonon scattering, and unchanged in the relaxation-time approximation.", "Our own correction for the longest sound waves, which phono3py's mesh samples poorly, gives 12% of the conductivity.", "The grains' walls are taken to scatter every phonon. The conductivity in grains includes 0.45 W/(m K) of tunnelling, which was calculated again with the walls' scattering added to the modes' widths. The values by axis within one grain include tunnelling.", "By the fitted force constants, the lowest optical mode at Γ is 138 cm⁻¹, moving the atoms mostly along c, with 58% of its kinetic energy on O (57% on O1), 29% on P and 12% on Li; and the lowest mode of the waves that double the cell, at the zone-boundary point q = (1, 0, 0) ≡ (0, 1, 0), is 119 cm⁻¹, moving the atoms mostly along a, with 47% of its kinetic energy on V, 32% on O (32% on O2) and 12% on Li. A mode can be low because its atoms are heavy, so these shares needn't show which atom is held most loosely.", "A separate calculation of its harmonic spectrum, by frozen waves, found no imaginary mode at its own wavevectors."]}, "run_times": {"this_property": ["Drawing of randomly displaced supercells: 5 s on 4 vCPUs (Intel Xeon).", "r²SCAN+U single point, 54 runs (spin-polarised): from 10 s (84 atoms, 4 k-points) to 82 s (140 atoms, 6 k-points) on 16 vCPUs, summing to 30 min.", "PBEsol+U single point (28 atoms, 36 k-points, spin-polarised): 21 s on 4 vCPUs (Intel Xeon).", "PBEsol+U single point (28 atoms, 140 k-points, spin-polarised): 16 s on 16 vCPUs (Intel Xeon).", "PBEsol+U relaxation (28 atoms, 36 k-points, spin-polarised, 6 steps): 17 s on 16 vCPUs (Intel Xeon).", "PBEsol+U single point with band energies, 2 runs (28 atoms, 140 k-points, spin-polarised): 9 s (bands at 10 k-points) and 23 s (bands at 65 k-points) on 16 vCPUs (AMD EPYC).", "PBEsol+U DFPT permittivity and Born charges with their ground state (28 atoms, 36 k-points, further k-points of its own for the field's response, spin-polarised): 65 s on 16 vCPUs (Intel Xeon).", "phono3py and FourPhonon, phonon Boltzmann transport with three-phonon scattering and randomly sampled four-phonon processes, after a fit of force constants to given forces (14 atoms, 630 three-phonon q-points): 5.2 min on 16 vCPUs (AMD EPYC).", "Together these used 10 vCPU-hours."]}}